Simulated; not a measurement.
{"formula": "MnFe2Pt", "space_group": "I4/mmm", "property": "Bader charges", "method": {"name": "r²SCAN, with Bader's analysis of the density", "program": "our DFT code", "known_error": "In our tests on over 100 crystals, our DFT code's and VASP's mean charges of an element differed by 0.01 e in the median, and by about 0.3 e at most, in perchlorates, where our DFT code's match a calculation with all the electrons."}, "notes": ["A Bader charge is not an oxidation state: in a salt it's usually smaller, and in an alloy it also counts how the atoms share the space.", "Our own script averages the atoms' charges, and gives any maximum of the density on a bond between two like atoms of a non-metal or metalloid to those atoms.", "Electrons between the atoms, as in an electride, count as an atom's unless the density has a maximum there.", "The values leave out spin–orbit coupling.", "The remaining notes are on the crystal's structure and ground state.", "r²SCAN puts the magnetic metals Cr, Fe and Co too low in energy beside many of their compounds, so one that has been made can seem unstable, most of all where that element is among its competing phases.", "r²SCAN can give a metal moments that are too large, or that the real one lacks, and can choose the wrong order."], "values": {"mean_charges_e": {"Mn": 0.71, "Fe": 0.33, "Pt": -1.37}, "mean_basin_volumes_Å3": {"Mn": 10.6, "Fe": 11.5, "Pt": 19.6}}, "structure": {"cell": {"a": 3.669, "c": 7.917}, "sites": [["Mn", "2a", 0, 0, 0], ["Fe", "4d", 0, 0.5, 0.25], ["Pt", "2b", 0, 0, 0.5]], "relaxed_in": "r²SCAN", "starting_structure": "a calculated one from the Alexandria database"}, "ground_state": {"method": "r²SCAN", "program": "our DFT code", "energy_above_hull_meV_per_atom": 157, "magnetic_order": "ferrimagnetic"}, "run_times": {"this_property": ["Our DFT code, r²SCAN single point with Bader charges (4 atoms, 3,888 k-points, spin-polarised): 1.9 min on 4 vCPUs (Intel Xeon)."]}}